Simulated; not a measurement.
{"formula": "Pd2Si", "space_group": "P-62m", "property": "relaxed structure and ground state", "method": {"name": "rVV10", "program": "VASP 6.6.1", "in_general": "The crystal is relaxed with density functional theory in VASP, a plane-wave PAW code, using rVV10, a nonlocal van der Waals functional, with spin. DFT starts from a learned potential's guess (PET-MAD or PET-OMat) where that lies near the starting structure, and from the starting structure too where the guess goes far. A few collinear magnetic orders are tried wherever a moment survives, and the relaxation keeps the starting symmetry unless such an order lowers it. All this is at 0 K, for perfectly ordered crystals, without zero-point energy, spin–orbit coupling or a Hubbard U. VASP gives the energies, forces and stresses, and our own optimiser moves the atoms and the cell, with the stress corrected for the finite cutoff."}, "structure": {"cell": {"a": 6.568, "c": 3.556}, "sites": [["Pd", "3f", 0.3942, 0, 0], ["Pd", "3g", 0.7352, 0, 0.5], ["Si", "1a", 0, 0, 0], ["Si", "2d", "1/3", "2/3", 0.5]], "relaxed_in": "rVV10", "starting_structure": "a measured one from the Crystallography Open Database", "before_relaxation": {"space_group": "P-62m", "cell": {"a": 6.496, "c": 3.433}, "sites": [["Pd", "3f", 0.3938, 0, 0], ["Pd", "3g", 0.7364, 0, 0.5], ["Si", "1a", 0, 0, 0], ["Si", "2d", "1/3", "2/3", 0.5]]}}, "values": {"volume_Å3_per_atom": 14.76, "density_g_per_cm3": 9.03, "formation_energy_eV_per_atom": -0.585, "band_gap_eV": 0.0, "magnetic_order": "none"}, "measured": ["Measured at an unlisted temperature: a = 6.496 Å and c = 3.433 Å (Acta Chemica Scandinavica 20, 2381, 1966; COD 9017376). The relaxed volume is 5.9% larger. In the measured cell, the relaxed fractional coordinates put every atom within 0.01 Å of its measured place."], "notes_on_the_results": {"notes": ["Relaxed Pd₂Si: space group P-62m, 9 atoms in the primitive cell, 14.76 Å³ per atom, 9.03 g/cm³", "Neighbours: Pd1 has 5 Si (1 at 2.59 and 4 at 2.69 Å) and 6 Pd (2 at 2.86 and 4 at 2.90 Å). Pd2 has 4 Si (2 at 2.45 and 2 at 2.49 Å) and 8 Pd (2 at 2.86, 4 at 2.90 and 2 at 3.01 Å) [distorted cuboctahedron]. Si1 has 9 Pd (6 at 2.49 and 3 at 2.59 Å) [tricapped trigonal prism]. Si2 has 9 Pd (3 at 2.45 and 6 at 2.69 Å). The shortest Si–Si distance is 3.56 Å.", "Formation energy: −0.585 eV per atom, from fcc Pd (space group Fm-3m, ferromagnetic in rVV10, unlike the real metal) and Si (space group Fd-3m).", "Magnetism: no moments. No lower state came from starting with parallel spins.", "Band gap (rVV10): none, so it is a metal. Its electrons could fill whole bands, but these overlap the next by at least 1.61 eV. The density of states at the Fermi level, averaged over about 0.1 eV, is 0.22 per eV per atom."]}, "run_times": {"this_calculation": ["VASP, rVV10 single point, 4 runs (9 atoms): from 37 s (45 k-points, spin-polarised, light settings) to 1.8 min (396 k-points) on 16 vCPUs, summing to 4.5 min.", "The learned potential PET-OMat, finite-difference Hessian to precondition DFT's relaxation, 2 runs (9 atoms): 9 to 11 s each on 4 vCPUs (AMD EPYC).", "VASP, rVV10 relaxation, 2 runs (9 atoms): 3.0 min (225 k-points, 3 steps) and 5.2 min (396 k-points, 4 steps) on 16 vCPUs (AMD EPYC).", "VASP, rVV10 single point with band energies (9 atoms, 396 k-points, bands at 98 k-points): 2.4 min on 16 vCPUs (AMD EPYC).", "Together these used 4.1 vCPU-hours."]}}